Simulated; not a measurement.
{"formula": "Y6BiSe4", "space_group": "Cmcm", "property": "band gap", "method": {"name": "HSE06, without phonons or spin–orbit coupling", "program": "dft", "known_error": "In our tests HSE06 closed several narrow gaps, of up to 0.3 eV, and an optical one of 0.75 eV. A zero can also be false where the real crystal has a lower symmetry."}, "notes": ["The calculation keeps the crystal's symmetry, so it could miss a gap that needs orbitals or charges to order, or atoms to pair."], "values": {"band_gap_eV": 0.0, "band_gap_with_spin_orbit_eV": null}, "structure": {"cell": {"a": 4.088, "b": 13.253, "c": 20.723}, "sites": [["Y", "4a", 0, 0, 0], ["Y", "4c", 0, 0.1531, 0.25], ["Y", "8f", 0, 0.2681, 0.5951], ["Y", "8f", 0, 0.451, 0.1621], ["Bi", "4c", 0, 0.829, 0.25], ["Se", "8f", 0, 0.0877, 0.1226], ["Se", "8f", 0, 0.358, 0.0363]], "relaxed_in": "r²SCAN+rVV10", "starting_structure": "a calculated one from the Alexandria database"}, "ground_state": {"method": "r²SCAN+rVV10", "program": "dft", "energy_above_hull_meV_per_atom": 4, "band_gap_eV": 0.0, "band_gap_with_spin_orbit_eV": 0.0, "magnetic_order": "none"}, "notes_on_the_results": {"notes": ["HSE06 with spin–orbit coupling wasn't run, since so plain a metal would have no gap with it either."]}, "run_times": {"this_property": ["HSE06 single point with band energies (22 atoms, 20 k-points, bands at 10 k-points): 93 s on 32 vCPUs (Intel Xeon)."]}}